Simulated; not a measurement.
{"formula": "Cs4U3Si4O17", "space_group": "Cm", "property": "magnetic ground state among collinear orders", "method": {"name": "r²SCAN+U (U = 1 eV on uranium)", "program": "dft", "known_error": "On oxides and halides of Ce and uranium we have tested it on only two measured magnets, which are too few to give its error."}, "notes": ["The moments are spins alone, and a site's is that within a sphere whose radius is about 0.4 of its atom's shortest bond.", "A label such as U2 counts that element's sites, in the structure's order.", "The values with spin–orbit coupling rest on a further run, with no atom moved and the spins started along c. All the others leave it out.", "The moments on uranium are the spins alone, without the orbital moment, which opposes the spin and is usually as large or larger. The real moments on uranium, and their order, may be quite different, or they may vanish.", "In our tests on UO₂, CeO₂ and CeF₃, the gap in r²SCAN+U was about 1 to 3 eV too narrow (against the measured gaps in Chen and Kaltsoyannis, J. Phys. Chem. C 126, 11426, 2022; Lukens et al., Chemical Science, 2023; and Itoh et al., Journal of Luminescence, 2009).", "With spin–orbit coupling a gap in r²SCAN+U is usually too narrow, so it needn't be nearer the real one than the gap without.", "With a U, an order of the f orbitals can distort a crystal far more than it really does."], "caution": "Some of these results are doubtful; see the notes after them.", "structure": {"cell": {"a": 11.616, "b": 7.567, "c": 11.966, "beta": 107.44}, "sites": [["Cs", "2a", 0, 0, 0], ["Cs", "2a", 0.0304, 0, 0.5941], ["Cs", "2a", 0.3283, 0, 0.4366], ["Cs", "2a", 0.3634, 0, 0.0348], ["U", "2a", 0.6297, 0, 0.8283], ["U", "2a", 0.6808, 0, 0.5176], ["U", "2a", 0.7306, 0, 0.204], ["Si", "4b", 0.019, 0.2068, 0.2846], ["Si", "4b", 0.3406, 0.2058, 0.7505], ["O", "2a", 0.0639, 0, 0.3053], ["O", "2a", 0.2934, 0, 0.7332], ["O", "2a", 0.587, 0, 0.6443], ["O", "2a", 0.6737, 0, 0.003], ["O", "2a", 0.7751, 0, 0.4028], ["O", "4b", 0.0564, 0.2982, 0.4136], ["O", "4b", 0.0893, 0.2963, 0.2003], ["O", "4b", 0.2721, 0.2998, 0.8352], ["O", "4b", 0.3034, 0.2957, 0.6217], ["O", "4b", 0.3742, 0.2915, 0.2213], ["O", "4b", 0.4858, 0.2043, 0.813]], "relaxed_in": "r²SCAN+U (U = 1 eV on uranium)", "starting_structure": "a measured one from the Crystallography Open Database"}, "values": {"magnetic_order": "ferromagnetic", "kind_of_order_is_decided_in_this_method": false, "net_moment_μB_per_formula_unit": 4.0, "magnetisation_T": 0.093, "site_moments_μB": {"U2": 0.86, "U1": 0.86, "U3": 1.65, "O4": -0.05, "O3": -0.06, "O5": -0.05}, "with_spin_orbit": {"sizes_of_spin_moments_μB": {"U": {"from": 0.8, "to": 1.53}}, "net_spin_moment_μB_per_formula_unit": 3.75}, "without_it_on_the_same_k_points": {"sizes_of_spin_moments_μB": {"U": {"from": 0.86, "to": 1.65}}, "net_spin_moment_μB_per_formula_unit": 4.0}, "list_of_orders_from_another_structure_or_filling": [{"order": "spins opposed in none of the U–U pairs at 3.96 Å, none at 4.26 Å and half at 6.63 Å", "energy_meV_per_magnetic_atom": 0.0}, {"order": "spins opposed in none of the U–U pairs at 3.96 Å, none at 4.26 Å and all at 6.63 Å", "energy_meV_per_magnetic_atom": 0.0}, {"order": "parallel spins", "energy_meV_per_magnetic_atom": 0}, {"order": "spins opposed in half of the U–U pairs at 3.96 Å, none at 4.26 Å and half at 6.63 Å", "energy_meV_per_magnetic_atom": 5.5}, {"order": "spins opposed in none of the U–U pairs at 3.96 Å, all at 4.26 Å and all at 6.63 Å", "energy_meV_per_magnetic_atom": 65}]}, "ground_state": {"method": "r²SCAN+U", "program": "dft", "energy_above_hull_meV_per_atom": 0}, "notes_on_the_results": {"notes": ["By their coarse meshes of k-points, the list's energies can be several meV off.", "The runs in the list of orders had another structure, spin state or filling of the orbitals than the ground state, so their energies don't measure the coupling of its spins.", "The crystal's relaxation began in space group C2/m with 28 atoms in the primitive cell, and didn't keep that symmetry.", "The magnetic order is undecided, since an order that lay near or below parallel spins in rougher runs has no final run on this structure. The values are for the lowest that has one. The pairs that O bridges at over 140° are U–O–U at 4.29 Å (178°).", "This is the lowest state found from 15 collinear starts. The list's distances and energies, per U, are from rougher runs with fewer k-points, on the structure to which parallel spins first relaxed. With the two compared states relaxed and with the full k-points, the best other state (spins opposed in all of the pairs at 3.96 Å, none at 4.26 Å and all at 6.63 Å) lies 1.9 meV per U higher. The list leaves out further states, from +9.5 up.", "Parallel spins gain 61 meV per U by a distortion that changes the crystal's symmetry, to which an opposed order led. Much of that gain may come from another filling of the f orbitals, and not from the atoms' moves.", "Another order, which lay level with parallel spins in the rougher runs, has no final run on this state's structure. So their lead may be smaller.", "The electrons with a U may settle in several states, and this is the lowest that a search found in this cell. The orbitals with a U have less symmetry than the starting structure, and the atoms were free to follow. A run that starts from free atoms' orbitals, with high parallel spins, ends instead in another insulating state. That lies 3 meV per atom above the lowest state that a search of the orbitals finds, with both on a starting guess that a learned potential had relaxed and DFT hadn't."]}}